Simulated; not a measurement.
{"material": "BeO with Mg on 4.17% of the cation sites, stress-free", "wanted": "its permittivity, stiffness and piezoelectric constants", "series": ["Wurtzites with 2 Mg on cation sites, in a cell of 48 formula units, stress-free: the host changes", "BeO with n Mg on cation sites, in a cell of 48 formula units, stress-free: the number n changes"], "method": "Plane-wave PAW DFT in our DFT code, at 0 K, in a neutral periodic cell of 48 formula units, Be46Mg2O48, with a smooth cutoff centred at 570 eV (510 in HSE06). Structures were searched with the learned potential PET-MAD, and relaxed on the forces of r²SCAN+rVV10. The cations are in one fixed quasi-random arrangement. The cell's a and c are relaxed, and it keeps its hexagonal shape. Values in r²SCAN, PBEsol, LDA and HSE06 are each relaxed again in that functional, on its own lattice. Gaps are between the last filled and the first empty level on four k-points that include Γ, after a search for lower electronic states. Optical permittivities and Born charges are by perturbation theory, on k-points that our DFT code refines. The ions' harmonic response, the stiffness and the Berry phases are by finite differences on the k-point (¼, ¼, ¼), and in HSE06 on those four points.", "definitions": "Permittivities are relative and at fixed strain, stiffnesses are at fixed field, and piezoelectric constants are the proper ones. All are those of one domain, with no part from moving walls, hopping defects or a change of phase. Axis 3 is c, from a cation to the anion that it bonds along c, and the tensors are averaged about it. d33f = e33/C33 and e31f = e31 − e33·C13/C33 are a clamped film's, kt² = e33²/(e33² + ε₀·ε33·C33), and the sound speed is the longitudinal one at open circuit. The effective polar frequency is that at which one vibration with all the Born charges' strength would give the ions' part of the permittivity. The shifts are means along axis 3, for a field or a strain along it, and linearity is tested only there. Coordinations are Hoppe's effective ones.", "known_errors": ["Mean errors of r²SCAN+rVV10 against measurements at room temperature, with marks that were set beforehand: undoped wurtzites' stiffness, 5% on 15 values (mark 10%); undoped wurtzites' piezoelectric constants, 17% on 6 values (mark 20%); undoped wurtzites' static permittivity, 8% on 5 values (mark 15%); d33 in wurtzite alloys other than AlScN, 57% on 4 values (mark 30%), which misses; their gain in d33, 37% on 6 changes with doping (mark 50%); wurtzites' optical permittivity, 12% on 11 values (mark 10%) and 37% on 5 changes with doping (mark 50%), which misses.", "Most alloys' measured values are films' or resonators', and laboratories differ by up to about half, so that error may not all be the method's. Strained films, GaN's piezoelectric constants and hosts other than AlN, GaN and ZnO weren't checked against measurements.", "Against denser k-meshes, in three alloys, the semilocal permittivities, stiffnesses and e33 moved by 0.2% at most, and the shears' e by under 2%.", "In 8 polar cells VASP, along our DFT code's patterns of shifts, differed on average by 12.6% in the ions' part of ε33, 1.2% in e33 and 0.3% in C33.", "In 12 nitride alloys, the standard deviation between two or three quasi-random arrangements was 0 to 8% in e33, 1 to 12% in d33f and 0 to 5% in ε33."], "phases": {"wurtzite": {"static_permittivity_33": {"r²SCAN+rVV10": 7.64, "r²SCAN": 7.71, "PBEsol": 7.88, "LDA": 7.51, "HSE06": 7.66}, "static_permittivity_11": {"r²SCAN+rVV10": 6.82, "r²SCAN": 6.88, "PBEsol": 7.02, "LDA": 6.73, "HSE06": 6.83}, "optical_permittivity_33": {"r²SCAN+rVV10": 3.0, "r²SCAN": 2.99, "PBEsol": 3.19, "LDA": 3.16, "HSE06": 2.98}, "optical_permittivity_11": {"r²SCAN+rVV10": 2.95, "r²SCAN": 2.94, "PBEsol": 3.12, "LDA": 3.09, "HSE06": 2.92}, "e33_C_per_m2": {"r²SCAN+rVV10": 0.48, "r²SCAN": 0.42, "PBEsol": 0.55, "LDA": 0.63, "HSE06": 0.43}, "e31_C_per_m2": {"r²SCAN+rVV10": -0.25, "r²SCAN": -0.22, "PBEsol": -0.28, "LDA": -0.32, "HSE06": -0.22}, "e15_C_per_m2": {"r²SCAN+rVV10": -0.09, "r²SCAN": -0.07, "PBEsol": -0.12, "LDA": -0.15, "HSE06": -0.07}, "d33_pm_per_V": {"r²SCAN+rVV10": 1.3, "r²SCAN": 1.2, "PBEsol": 1.6, "LDA": 1.8, "HSE06": 1.2}, "d31_pm_per_V": {"r²SCAN+rVV10": -0.7, "r²SCAN": -0.6, "PBEsol": -0.8, "LDA": -0.9, "HSE06": -0.6}, "d15_pm_per_V": {"r²SCAN+rVV10": -0.6, "r²SCAN": -0.5, "PBEsol": -0.9, "LDA": -1.1, "HSE06": -0.5}, "d33f_pm_per_V": {"r²SCAN+rVV10": 1.03, "r²SCAN": 0.92, "PBEsol": 1.25, "LDA": 1.36, "HSE06": 0.94}, "e31f_C_per_m2": {"r²SCAN+rVV10": -0.35, "r²SCAN": -0.31, "PBEsol": -0.4, "LDA": -0.47, "HSE06": -0.32}, "thickness_coupling_kt2_percent": {"r²SCAN+rVV10": 0.7, "r²SCAN": 0.6, "PBEsol": 1.0, "LDA": 1.3, "HSE06": 0.6}, "C33_GPa": {"r²SCAN+rVV10": 463, "r²SCAN": 459, "PBEsol": 436, "LDA": 464, "HSE06": 461}, "C11_GPa": {"r²SCAN+rVV10": 437, "r²SCAN": 434, "PBEsol": 411, "LDA": 436, "HSE06": 437}, "C12_GPa": {"r²SCAN+rVV10": 129, "r²SCAN": 126, "PBEsol": 125, "LDA": 135, "HSE06": 128}, "C13_GPa": {"r²SCAN+rVV10": 98, "r²SCAN": 96, "PBEsol": 97, "LDA": 105, "HSE06": 99}, "C44_GPa": {"r²SCAN+rVV10": 139, "r²SCAN": 139, "PBEsol": 129, "LDA": 135, "HSE06": 140}, "sound_speed_along_c_km_per_s": {"r²SCAN+rVV10": 12.38, "r²SCAN": 12.34, "PBEsol": 12.06, "LDA": 12.28, "HSE06": 12.33}, "gap_eV": {"r²SCAN+rVV10": 8.13, "r²SCAN": 8.14, "PBEsol": 7.13, "LDA": 7.51, "HSE06": 9.23}, "lattice_constants_A": {"r²SCAN+rVV10": [2.712, 4.393], "r²SCAN": [2.717, 4.4], "PBEsol": [2.718, 4.4], "LDA": [2.69, 4.358], "HSE06": [2.71, 4.387]}, "what_explains_them_in_r²SCAN+rVV10": {"c_over_a": 1.62, "mean_u": 0.3782, "least_and_most_buckling_of_a_column_A": [0.4, 0.57], "volume_per_cation_site_A3": 14.0, "density_g_per_cm3": 3.043, "by_element": {"Be": {"coordination": 4.0, "bond_A": 1.648, "bader_charge_e": 1.76, "born_charge_11_33_e": [1.81, 1.86], "shift_against_O_pm_per_MV_per_cm": 0.19, "shift_against_O_pm_per_percent_of_strain": 0.38}, "Mg": {"coordination": 4.0, "bond_A": 1.868, "bader_charge_e": 1.73, "born_charge_11_33_e": [1.91, 2.02], "shift_against_O_pm_per_MV_per_cm": 0.29, "shift_against_O_pm_per_percent_of_strain": 2.49}, "O": {"coordination": 3.9, "bond_A": 1.651, "bader_charge_e": -1.76, "born_charge_11_33_e": [-1.81, -1.87]}}, "effective_polar_frequency_11_33_per_cm": [713, 672], "ions'_part_of_the_permittivity_33": {"linear": 4.63, "between fields of ±1 MV/cm": 4.64}, "with_the_ions_clamped": {"e33_C_per_m2": -0.56, "C33_GPa": 506}, "ions'_part_of_e33_C_per_m2": {"linear": 1.03, "between strains of ±0.5%": 1.03}}}}, "changes": {"from": "BeO, stress-free", "the wurtzite phase's static permittivity along c": {"r²SCAN+rVV10": 0.21, "r²SCAN": 0.21, "PBEsol": 0.22, "LDA": 0.2, "HSE06": 0.21, "methods_agree_on_the_sign": "yes"}, "the wurtzite phase's e33, in C/m²": {"r²SCAN+rVV10": 0.2, "r²SCAN": 0.19, "PBEsol": 0.18, "LDA": 0.18, "HSE06": 0.18, "methods_agree_on_the_sign": "yes"}, "the wurtzite phase's d33 with its plane clamped, in pm/V": {"r²SCAN+rVV10": 0.47, "r²SCAN": 0.45, "PBEsol": 0.47, "LDA": 0.47, "HSE06": 0.43, "methods_agree_on_the_sign": "yes"}, "the wurtzite phase's thickness coupling kt², in %": {"r²SCAN+rVV10": 0.5, "r²SCAN": 0.4, "PBEsol": 0.6, "LDA": 0.7, "HSE06": 0.4, "methods_agree_on_the_sign": "yes"}, "the wurtzite phase's C33, in GPa": {"r²SCAN+rVV10": -43, "r²SCAN": -42, "PBEsol": -39, "LDA": -42, "HSE06": -41, "methods_agree_on_the_sign": "yes"}}, "r²SCAN+rVV10_structure_of_the_wurtzite_phase": {"cell_A": [[8.137, 0.0, 0.0], [0.0, 9.396, 0.0], [0.0, 0.0, 8.786]], "fractional_positions": {"Be": "0.0000 0.0017 0.9999; 0.1654 0.2519 0.9998; 0.0019 0.1674 0.2497; 0.1655 0.4190 0.2494; 0.9960 0.9979 0.4994; 0.1654 0.2575 0.4992; 0.0007 0.1666 0.7489; 0.1666 0.4174 0.7495; 0.9997 0.4997 0.9992; 0.1663 0.7482 0.0001; 0.0033 0.6677 0.2491; 0.1607 0.9141 0.2468; 0.9975 0.4996 0.4997; 0.1612 0.7461 0.4991; 0.0008 0.6660 0.7505; 0.1658 0.9160 0.7559; 0.3324 0.0013 0.0028; 0.5002 0.2498 0.0000; 0.3311 0.1738 0.2474; 0.4999 0.4112 0.2488; 0.5011 0.2565 0.4991; 0.3328 0.1680 0.7556; 0.4988 0.4159 0.7505; 0.3331 0.4998 0.9993; 0.4944 0.7518 0.9973; 0.3287 0.6684 0.2490; 0.5003 0.9175 0.2460; 0.3336 0.5018 0.4991; 0.5047 0.7464 0.5062; 0.3321 0.6664 0.7497; 0.5005 0.9176 0.7565; 0.6680 0.0009 0.9998; 0.8343 0.2485 0.9992; 0.6668 0.1651 0.2491; 0.8342 0.4095 0.2487; 0.6713 0.9972 0.4987; 0.8334 0.2483 0.4996; 0.6664 0.1665 0.7491; 0.8346 0.4148 0.7506; 0.6671 0.4933 0.9970; 0.8392 0.7533 0.9972; 0.8389 0.9210 0.2488; 0.6690 0.4977 0.5072; 0.8347 0.7496 0.5065; 0.6673 0.6661 0.7535; 0.8339 0.9179 0.7504", "Mg": "0.3334 0.0012 0.4940; 0.6670 0.6659 0.2466", "O": "0.0016 0.0046 0.1869; 0.1645 0.2539 0.1871; 0.0017 0.1664 0.4391; 0.1642 0.4218 0.4382; 0.0012 0.9999 0.6889; 0.1671 0.2508 0.6888; 0.0009 0.1670 0.9372; 0.1665 0.4174 0.9381; 0.9978 0.5003 0.1881; 0.1660 0.7477 0.1873; 0.9962 0.6634 0.4391; 0.1454 0.9050 0.4311; 0.9995 0.4996 0.6885; 0.1663 0.7503 0.6885; 0.0012 0.6655 0.9370; 0.1656 0.9157 0.9436; 0.3304 0.0038 0.1965; 0.4997 0.2471 0.1871; 0.3328 0.1908 0.4317; 0.5031 0.4210 0.4389; 0.3328 0.0005 0.7087; 0.4993 0.2497 0.6886; 0.3323 0.1684 0.9429; 0.4979 0.4154 0.9373; 0.3343 0.5001 0.1888; 0.4786 0.7593 0.1797; 0.3340 0.6682 0.4394; 0.5213 0.9038 0.4310; 0.3333 0.5002 0.6877; 0.4993 0.7510 0.6943; 0.3314 0.6655 0.9364; 0.5008 0.9186 0.9422; 0.6685 0.9996 0.1870; 0.8355 0.2455 0.1884; 0.6653 0.1657 0.4384; 0.8329 0.4140 0.4390; 0.6660 0.9997 0.6885; 0.8335 0.2487 0.6879; 0.6667 0.1671 0.9379; 0.8355 0.4144 0.9373; 0.6673 0.4773 0.1810; 0.8544 0.7618 0.1815; 0.6703 0.6626 0.4611; 0.8338 0.9159 0.4391; 0.6672 0.4977 0.6948; 0.8349 0.7508 0.6940; 0.6672 0.6662 0.9457; 0.8340 0.9191 0.9369"}}, "run_times": ["one phase's search with PET-MAD, and its r²SCAN+rVV10 relaxations in our DFT code, 2 runs (96 atoms): 94 to 98 s each on 8 vCPUs (AMD EPYC, Intel Xeon).", "r²SCAN+rVV10 relaxations and responses to fields and strains, for 1 phase, in our DFT code (96 atoms): 433 s on 16 vCPUs (Intel Xeon).", "the phases relaxed again in r²SCAN, in our DFT code, with steps from PET-MAD (96 atoms): 27 s on 8 vCPUs (AMD EPYC).", "r²SCAN relaxations and responses to fields and strains, for 1 phase, in our DFT code (96 atoms): 696 s on 16 vCPUs (Intel Xeon).", "the phases relaxed again in PBEsol, in our DFT code, with steps from PET-MAD (96 atoms): 22 s on 8 vCPUs (AMD EPYC).", "PBEsol relaxations and responses to fields and strains, for 1 phase, in our DFT code (96 atoms): 419 s on 16 vCPUs (Intel Xeon).", "the phases relaxed again in LDA, in our DFT code, with steps from PET-MAD (96 atoms): 24 s on 8 vCPUs (AMD EPYC).", "LDA relaxations and responses to fields and strains, for 1 phase, in our DFT code (96 atoms): 437 s on 16 vCPUs (Intel Xeon).", "HSE06 relaxations and responses to fields and strains, for 1 phase, in our DFT code (96 atoms): 77 s on one H100."]}